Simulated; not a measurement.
{"formula": "C17H21NO", "space_group": "P-1", "property": "relaxed structure and formation energy", "method": {"name": "r²SCAN+rVV10", "program": "dft", "known_error": "On molecular and organic crystals with hydrogen in our tests, none with a Hubbard U, it put 14 formation energies 0.1 eV per atom below their measured enthalpies, and made volumes 5% too small, on average. Its competing phases and elements may have used any of our builds. Put on one zero, their energies agreed within 0.13 meV per atom in nine of ten, but about one magnetic run in fifty ended in another state."}, "notes": ["The hull is built from a list of measured and predicted phases of these elements, in the same method. Most of those were relaxed by a learned potential and then loosely by DFT, which in a few left the potential's cell as it was.", "The formation energy leaves out zero-point energy, which matters with so much hydrogen.", "The cohesive energy is relative to free atoms, and not to free molecules.", "An organic compound can lie far above the hull and still keep, since its bonds change only over high barriers.", "The groups are judged by their atoms' distances, and leave out bonds to metals.", "A label such as C1 counts that element's sites, in the structure's order.", "The formation energy is relative to graphite, H₂ molecules, O₂ molecules and N₂ molecules.", "Our list of phases has no other structure of this formula, so none was compared.", "In a crystal of molecules, the gap in r²SCAN+rVV10 was typically 35 to 45% narrower than by G₀W₀ in our tests."], "structure": {"cell": {"a": 6.413, "b": 6.515, "c": 15.511, "alpha": 95.41, "beta": 90.57, "gamma": 98.3}, "sites": [["C", "2i", 0.0523, 0.4004, 0.3886], ["C", "2i", 0.0942, 0.7283, 0.3248], ["C", "2i", 0.0991, 0.3297, 0.7175], ["C", "2i", 0.1109, 0.1814, 0.8651], ["C", "2i", 0.1333, 0.2531, 0.4451], ["C", "2i", 0.1439, 0.6576, 0.6539], ["C", "2i", 0.1728, 0.5943, 0.3781], ["C", "2i", 0.1906, 0.392, 0.9161], ["C", "2i", 0.2105, 0.2086, 0.7756], ["C", "2i", 0.2176, 0.5224, 0.7075], ["C", "2i", 0.2341, 0.0337, 0.9098], ["C", "2i", 0.24, 0.2956, 0.1871], ["C", "2i", 0.3803, 0.6614, 0.4251], ["C", "2i", 0.4238, 0.3811, 0.8979], ["C", "2i", 0.4237, 0.3521, 0.7986], ["C", "2i", 0.4531, 0.1693, 0.929], ["C", "2i", 0.438, 0.2864, 0.239], ["H", "2i", 0.0172, 0.1145, 0.4487], ["H", "2i", 0.0595, 0.865, 0.139], ["H", "2i", 0.1331, 0.5238, 0.8899], ["H", "2i", 0.1702, 0.326, 0.5109], ["H", "2i", 0.1549, 0.3947, 0.985], ["H", "2i", 0.1103, 0.2057, 0.2178], ["H", "2i", 0.1865, 0.8784, 0.3165], ["H", "2i", 0.1595, 0.9891, 0.9697], ["H", "2i", 0.2044, 0.4527, 0.1827], ["H", "2i", 0.237, 0.8055, 0.6447], ["H", "2i", 0.2352, 0.058, 0.7435], ["H", "2i", 0.2449, 0.8909, 0.8681], ["H", "2i", 0.278, 0.2026, 0.4193], ["H", "2i", 0.2532, 0.2212, 0.1215], ["H", "2i", 0.3582, 0.6908, 0.4949], ["H", "2i", 0.4621, 0.8044, 0.4022], ["H", "2i", 0.4204, 0.8972, 0.1053], ["H", "2i", 0.4407, 0.7168, 0.2262], ["H", "2i", 0.4836, 0.5418, 0.4171], ["H", "2i", 0.4944, 0.1867, 0.998], ["H", "2i", 0.4629, 0.4899, 0.0733], ["O", "2i", 0.4587, 0.1287, 0.2744], ["N", "2i", 0.4083, 0.5448, 0.7563]], "relaxed_in": "r²SCAN+rVV10", "before_relaxation": {"source": "a measured one from the Crystallography Open Database", "space_group": "P-1", "cell": {"a": 6.519, "b": 6.69, "c": 16.077, "alpha": 93.17, "beta": 91.18, "gamma": 98.9}, "sites": [["C", "2i", 0.0474, 0.4039, 0.3859], ["C", "2i", 0.0871, 0.7243, 0.3229], ["C", "2i", 0.1031, 0.3335, 0.719], ["C", "2i", 0.1113, 0.1804, 0.8617], ["C", "2i", 0.1242, 0.257, 0.4427], ["C", "2i", 0.1443, 0.6552, 0.6563], ["C", "2i", 0.1626, 0.5929, 0.376], ["C", "2i", 0.1834, 0.3832, 0.9099], ["C", "2i", 0.2126, 0.2137, 0.7769], ["C", "2i", 0.2165, 0.5221, 0.709], ["C", "2i", 0.2338, 0.0391, 0.9077], ["C", "2i", 0.2462, 0.2998, 0.1904], ["C", "2i", 0.3688, 0.6627, 0.422], ["C", "2i", 0.4134, 0.3806, 0.8956], ["C", "2i", 0.4199, 0.3575, 0.8006], ["C", "2i", 0.4443, 0.1756, 0.9285], ["C", "2i", 0.4436, 0.2894, 0.2396], ["H", "2i", 0.0246, 0.1351, 0.442], ["H", "2i", 0.0395, 0.8624, 0.1412], ["H", "2i", 0.1326, 0.4956, 0.8849], ["H", "2i", 0.142, 0.3174, 0.4985], ["H", "2i", 0.1496, 0.3809, 0.9684], ["H", "2i", 0.1526, 0.1748, 0.1935], ["H", "2i", 0.1642, 0.8508, 0.3155], ["H", "2i", 0.1653, 0.9949, 0.958], ["H", "2i", 0.1822, 0.4098, 0.2132], ["H", "2i", 0.2221, 0.7815, 0.6492], ["H", "2i", 0.2382, 0.0857, 0.7495], ["H", "2i", 0.2515, 0.9212, 0.8723], ["H", "2i", 0.2547, 0.2252, 0.4238], ["H", "2i", 0.2782, 0.3213, 0.1333], ["H", "2i", 0.3484, 0.6643, 0.481], ["H", "2i", 0.4246, 0.7966, 0.4068], ["H", "2i", 0.4434, 0.8777, 0.0994], ["H", "2i", 0.4594, 0.7029, 0.2174], ["H", "2i", 0.4641, 0.5714, 0.4073], ["H", "2i", 0.4741, 0.188, 0.9881], ["H", "2i", 0.4932, 0.5023, 0.0788], ["O", "2i", 0.4645, 0.1364, 0.2752], ["N", "2i", 0.4055, 0.5462, 0.7578]]}}, "values": {"formation_energy_eV_per_atom": -0.14, "energy_above_hull_meV_per_atom": 106, "cohesive_energy_eV_per_atom": 4.83, "band_gap_eV": 3.43, "gap_is_direct": true, "least_direct_gap_eV": 3.43, "density_g_per_cm3": 1.33, "volume_Å3_per_atom": 7.98, "magnetic_order": "none", "covalent_groups_of_non_metals_per_formula_unit": {"C17H21NO": 1}, "dimensions_of_bonding": 0, "is_polar": false, "nearest_neighbours_Å": {"C–H": 1.08, "C–O": 1.23, "C–N": 1.36, "C–C": 1.38}, "neighbours": {"C1, C3 and C7": "3 C at 1.38 to 1.50 Å", "C2 and C6": "1 H at 1.08 to 1.09 Å and 2 C at 1.38 to 1.40 Å (C–C–C 119 to 120°)", "C4, C9 and C14": "1 H at 1.09 Å and 3 C at 1.49 to 1.56 Å", "C5, C12 and C13": "3 H at 1.09 to 1.10 Å and 1 C at 1.50 to 1.51 Å", "C8, C11 and C16": "2 H at 1.09 Å (107 to 109° apart) and 2 C at 1.53 to 1.56 Å (C–C–C 94 to 104°)", "C10": "2 C at 1.39 Å and 1 N at 1.41 Å", "C15": "1 H at 1.09 Å, 1 N at 1.49 Å and 2 C at 1.53 and 1.56 Å", "C17": "1 O at 1.23 Å, 1 N at 1.36 Å and 1 C at 1.51 Å", "H1, H2, H3, H4, H5, H6, H7, H8, H9, H10, H11, H12, H13, H14, H15, H16, H17, H18, H19, H20 and H21": "1 C at 1.08 to 1.10 Å", "O": "1 C at 1.23 Å", "N": "3 C (1 at 1.36, 1 at 1.41 and 1 at 1.49 Å)"}, "lowest_mixture_of_other_formulas": [{"formula": "CH4", "space_group": "I-43m", "share_of_atoms": 0.5, "formation_energy_eV_per_atom": -0.258, "structure_is_from": "the Materials Project"}, {"formula": "C", "share_of_atoms": 0.325}, {"formula": "NH3·H2O", "space_group": "Pbca", "share_of_atoms": 0.175, "formation_energy_eV_per_atom": -0.675}], "energy_above_that_mixture_meV_per_atom": 106}, "measured": ["Measured at an unlisted temperature: a = 6.519 Å, b = 6.690 Å, c = 16.077 Å, α = 93.17°, β = 91.18° and γ = 98.90° (Chem.Commun., 2014; COD 7115328). The relaxed volume is 7.7% smaller. In the measured cell, the relaxed fractional coordinates put every atom but H within 0.12 Å of its measured place, and every H within 0.68 Å. A measured place of H is often rough, above all where it was found with X-rays, which hardly see H and put it too near the atom that it is bonded to."], "notes_on_the_results": {"notes": ["DFT reaches this structure both by itself and after a learned potential has taken the relaxation's first steps. No distortion of lower symmetry was looked for, except any that an order of spins or orbitals brings, so the crystal may be unstable against one.", "Its volume ends 8% smaller than in the measured structure from which it began. The calculation leaves out thermal and zero-point expansion.", "The strongest bonds, judged by their lengths, form separate C₁₇H₂₁ON groups, and the shortest contact between those is H–H at 2.14 Å. Between atoms other than H it is C–O at 3.31 Å.", "No moments survive from a start with parallel spins.", "The band gap is direct, at the zone-boundary point k = (0, 0.5, 0). The valence bands are as high at the zone-boundary point k = (0, 0.5, −0.5), to within 0.01 eV. Here k is in the reciprocal axes of the conventional cell."]}, "run_times": {"relaxation_and_ground_state": ["The learned potential PET-MAD, first guess at the structure, which DFT may not use (80 atoms): 54 s on 4 vCPUs (Intel Xeon).", "r²SCAN+rVV10 single point, 2 runs (80 atoms, 16 k-points, spin-polarised): 16 to 34 s each on 16 vCPUs.", "r²SCAN+rVV10 relaxation, 4 runs (80 atoms): from 13 s (16 k-points, 2 steps) to 75 s (16 k-points, 12 steps) on 16 vCPUs, summing to 2.2 min.", "r²SCAN+rVV10 single point with band energies, 3 runs (80 atoms, 16 k-points): from 11 s (bands at 15 k-points) to 33 s (bands at 81 k-points) on 16 vCPUs (AMD EPYC), summing to 65 s.", "Together these used 70 vCPU-minutes."]}}